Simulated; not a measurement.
{"formula": "CaCo2Ga2", "space_group": "I4/mmm", "property": "magnetic ground state among collinear orders", "method": {"name": "r²SCAN", "program": "dft", "known_error": "On metals of V to Ni other than oxides and halides in our tests, it told rightly whether a magnet has a net moment or is an antiferromagnet in 82 of 96, made strong magnets' net moments 14% too large on average, and gave moments to 13 of 22 that have no magnetic order. Its competing phases and elements may have used any of our builds. Put on one zero, their energies agreed within 0.13 meV per atom in nine of ten, but about one magnetic run in fifty ended in another state."}, "notes": ["The moments are spins alone, and a site's is that within a sphere whose radius is about 0.4 of its atom's shortest bond.", "r²SCAN puts the magnetic metals Cr, Fe and Co too low in energy beside many of their compounds, so one that has been made can seem unstable, most of all where that element is among its competing phases.", "Plain r²SCAN's moments in the antiferromagnetic metals that we tested were about right where the measured ones are large, but 1 to 2 μB too high where those are about 2 μB or less. Plain r²SCAN also gives moments, small or large, to many metals that have no magnetic order."], "caution": "Some of these results are doubtful; see the notes after them.", "values": {"magnetic_order": "antiferromagnetic", "kind_of_order_is_decided_in_this_method": true, "net_moment_μB_per_formula_unit": 0.0, "site_moments_μB": {"Co": [1.2, -1.2]}, "list_of_orders": [{"order": "the ground state's order (spins opposed in all of the Co–Co pairs at 2.89 Å and all at 4.92 Å)", "energy_meV_per_magnetic_atom": -42}, {"order": "spins opposed in half of the Co–Co pairs at 2.89 Å and none at 4.92 Å", "energy_meV_per_magnetic_atom": -13.9}, {"order": "spins opposed in half of the Co–Co pairs at 2.89 Å and half at 4.92 Å (0.5 μB on Co)", "energy_meV_per_magnetic_atom": -1.8}, {"order": "spins opposed in all of the Co–Co pairs at 2.89 Å and none at 4.92 Å (0.4 μB on Co)", "energy_meV_per_magnetic_atom": -0.4}, {"order": "no moments", "energy_meV_per_magnetic_atom": 0}]}, "structure": {"cell": {"a": 4.134, "c": 9.813}, "sites": [["Ca", "2a", 0, 0, 0], ["Co", "4d", 0, 0.5, 0.25], ["Ga", "4e", 0, 0, 0.3623]], "relaxed_in": "r²SCAN", "starting_structure": "a calculated one from the Alexandria database"}, "ground_state": {"method": "r²SCAN", "program": "dft", "energy_above_hull_meV_per_atom": 166}, "notes_on_the_results": {"notes": ["By their coarse meshes of k-points, the list's energies can be several meV off.", "Spins are opposed in all of the Co–Co pairs at 2.92 Å and in none at 4.13 Å. The spins form alternating (101) layers, 1.9 Å apart.", "This is the lowest state found from ten collinear starts. The list's distances and energies, per Co, are from rougher runs with fewer k-points, on the structure relaxed from parallel spins. With the two compared states relaxed and with the full k-points, this state lies 49 meV per Co below the state without moments. The list leaves out further states, from +47 up."]}}